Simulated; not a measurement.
{"formula": "InRhSbO6", "space_group": "P-31c", "property": "band gap", "method": {"name": "HSE06, without phonons or spin–orbit coupling", "program": "dft", "known_error": "In our one test on a magnet of a 4d or 5d metal HSE06's gap was about 2 eV wider than the measured one, and in 44 magnetic insulators of 3d metals it missed by 0.7 eV on average."}, "notes": ["The least direct gap is taken within one spin.", "HSE06 with spin–orbit coupling isn't set up here for magnets.", "Spin–orbit coupling, which is left out, may change this gap.", "An atomic sphere holds only a third to three quarters of a 4d or 5d ion's spin.", "The remaining notes are on the crystal's structure and ground state.", "Without a U, r²SCAN can turn an insulating oxide or halide with moments into a metal.", "The magnetic orders were compared without spin–orbit coupling, which is strong on Rh, and can change which is lowest.", "r²SCAN can give a metal moments that are too large, or that the real one lacks, and can choose the wrong order."], "caution": "Some of these results are doubtful; see the notes after them.", "values": {"band_gap_eV": 0.96, "gap_type": "indirect", "valence_top_at": "M", "conduction_bottom_at": "Γ", "least_direct_gap_eV": 1.3, "least_direct_gap_at": "Γ", "band_gap_with_spin_orbit_eV": null, "sizes_of_the_largest_moments_within_atomic_spheres_μB": {"Rh": 0.59}}, "structure": {"cell": {"a": 5.184, "c": 9.091}, "sites": [["In", "2b", 0, 0, 0], ["Rh", "2c", "1/3", "2/3", 0.25], ["Sb", "2d", "2/3", "1/3", 0.25], ["O", "12i", 0.0007, 0.352, 0.1333]], "relaxed_in": "r²SCAN", "starting_structure": "a calculated one from the Alexandria database"}, "ground_state": {"method": "r²SCAN", "program": "dft", "energy_above_hull_meV_per_atom": 79, "band_gap_eV": 0.0, "band_gap_with_spin_orbit_eV": 0.0, "magnetic_order": "ferromagnetic"}, "notes_on_the_results": {"notes": ["Both edges belong to the minority spin.", "HSE06 can hold up moments and open a false gap in a compound of a 4d or 5d metal that is really a metal, as many ruthenates and molybdates are.", "The structure was relaxed as a metal's, since r²SCAN leaves it no gap.", "The remaining notes are on the crystal's structure and ground state.", "The Rh ions lie on a symmetry axis and, by a rough count from the net moment, may have their d level partly filled. Uniform strains that split it led to no clearly lower state, but no run started from a Jahn–Teller distortion that alternates from ion to ion. So r²SCAN could have missed a gap that needs such a distortion, or an order of the orbitals or charges."]}, "run_times": {"this_property": ["HSE06 single point with band energies, 3 runs (18 atoms, 75 k-points, spin-polarised): from 87 s (bands at 3 k-points) to 1.9 min (bands at 7 k-points) on 16 vCPUs (AMD EPYC), summing to 4.9 min.", "PBEsol+U single point, 6 runs (18 atoms, 18 k-points, spin-polarised): 7 to 15 s each on 4 vCPUs (AMD EPYC), summing to 64 s.", "PBEsol+U search for the lowest filling of the orbitals (18 atoms, 18 k-points, spin-polarised, light settings): 49 s on 4 vCPUs (AMD EPYC).", "Together these used 86 vCPU-minutes."]}}